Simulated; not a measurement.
{"formula": "Bi3SnSe6", "space_group": "P2_1/m", "property": "plasma frequency and Fermi velocity", "method": {"name": "r²SCAN+rVV10", "program": "The DFT code and BoltzTraP2 26.3.1", "known_error": "In our tests on 28 metals, its plasma frequencies missed the measured ones by 13% in the median and were mostly too high, most of all in the magnets Fe and FeSn, at 1.7 and 2.6 times the measured."}, "notes": ["BoltzTraP2 interpolated the bands from 738 irreducible k-points. The sums over the Fermi surface are at 300 K, without spin–orbit coupling. The plasma frequency is Drude's, unscreened. All electrons are taken to have one mean free path λ, which isn't calculated. Correlations that make electrons heavier are left out."], "structure": {"cell": {"a": 12.259, "b": 4.028, "c": 12.46, "beta": 108.62}, "sites": [["Bi", "2e", 0.0414, 0.25, 0.3283], ["Bi", "2e", 0.4253, 0.25, 0.8452], ["Bi", "2e", 0.6569, 0.25, 0.5673], ["Sn", "2e", 0.8056, 0.25, 0.0354], ["Se", "2e", 0.038, 0.25, 0.8901], ["Se", "2e", 0.2334, 0.25, 0.2616], ["Se", "2e", 0.3838, 0.25, 0.0612], ["Se", "2e", 0.4374, 0.25, 0.6107], ["Se", "2e", 0.7476, 0.25, 0.2251], ["Se", "2e", 0.8735, 0.25, 0.5115]], "relaxed_in": "r²SCAN+rVV10", "starting_structure": "a calculated one from the Alexandria database"}, "values": {"plasma_frequency_eV": 1.14, "rms_fermi_velocity_1e5_m_per_s": 2.33, "resistivity_times_mean_free_path_1e-16_ohm_m2": 95.9, "lowest_plasma_frequency_eV": 0.34, "highest_plasma_frequency_eV": 1.79, "resistivity_times_mean_free_path_along_best_axis_1e-16_ohm_m2": 41.1, "resistivity_times_mean_free_path_along_worst_axis_1e-16_ohm_m2": 818}, "ground_state": {"method": "r²SCAN+rVV10", "program": "dft", "energy_above_hull_meV_per_atom": 79, "magnetic_order": "none"}, "notes_on_the_results": {"notes": ["The plasma frequency is 1.79 eV along b, 0.77 at 10° from [101] and 0.34 at 9° from [10−1], with a root mean square of 1.14. On their own k-mesh, these sums have 0.27 states per eV and atom at the Fermi level.", "The resistivity times λ is 41.1 × 10⁻¹⁶ Ω m² along b, 175 at 12° from [101] and 818 at 11° from [10−1], with a harmonic mean of 95.9."]}, "run_times": {"this_property": ["r²SCAN+rVV10 single point with band energies, 7 runs (20 atoms, 90 k-points): from 35 s (bands at 44 k-points) to 2.3 min (bands at 738 k-points) on 16 vCPUs (AMD EPYC), summing to 8.4 min.", "BoltzTraP2, band interpolation and Boltzmann transport, 4 runs (20 atoms, 5 bands): from 2 s (44 irreducible k-points) to 4 s (738 irreducible k-points) on 4 vCPUs (AMD EPYC), summing to 10 s.", "Together these used 2.3 vCPU-hours."]}}